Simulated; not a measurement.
{"formula": "LaCoIrP2", "space_group": "I-4m2", "property": "electric field gradients and quadrupole couplings", "method": {"name": "r²SCAN", "program": "dft", "known_error": "These runs use the DFT code's usual PAW data, as the ground state did."}, "notes": ["The gradients are for atoms at rest. Vzz is the tensor's principal value of largest size. A coupling is the size of eQVzz/h, for the isotope's tabulated quadrupole moment Q (Stone, IAEA, INDC(NDS)-0833, 2021).", "Spin–orbit coupling is left out, which can move the gradients at and beside Ir. In our tests it moved some heavy elements' by next to nothing, and Bi's in Bi₂Se₃ by over half.", "The remaining notes are on the crystal's structure and ground state.", "r²SCAN puts the magnetic metals Cr, Fe and Co too low in energy beside many of their compounds, so one that has been made can seem unstable, most of all where that element is among its competing phases."], "caution": "Some of these results are doubtful; see the notes after them.", "values": {"sites": {"La": {"Vzz_1e21_V_per_m2": -3.02, "asymmetry": 0.09, "isotope": "139La", "quadrupole_coupling_size_MHz": 15.0, "highest_NQR_line_MHz": 3.22}, "Co": {"Vzz_1e21_V_per_m2": -2.04, "asymmetry": 0.04, "isotope": "59Co", "quadrupole_coupling_size_MHz": 20.7, "highest_NQR_line_MHz": 4.44}, "Ir": {"Vzz_1e21_V_per_m2": 3.0, "asymmetry": 0.15, "Vzz_axis": "along c", "isotope": "191Ir", "quadrupole_coupling_size_MHz": 59.3, "highest_NQR_line_MHz": 29.8}, "P": {"Vzz_1e21_V_per_m2": -1.28, "asymmetry": 0.42}}}, "structure": {"cell": {"a": 3.816, "c": 11.749}, "sites": [["La", "2a", 0, 0, 0], ["Co", "2c", 0, 0.5, 0.25], ["Ir", "2d", 0, 0.5, 0.75], ["P", "4e", 0, 0, 0.3584]], "relaxed_in": "r²SCAN", "starting_structure": "a calculated one from the Alexandria database"}, "ground_state": {"method": "r²SCAN", "program": "dft", "energy_above_hull_meV_per_atom": 70, "magnetic_order": "antiferromagnetic", "kind_of_order_is_decided_in_this_method": false}, "notes_on_the_results": {"notes": ["By Löwdin's projections in the DFT code, Ir's d orbitals hold 8.04 electrons, and dxy + dx²−y² − (dxz + dyz)/2 − dz² is −0.08, with z along the axis of Vzz. These counts move charge from anions to cations, so they compare only between sites with like neighbours, and to about 0.03 electron. A positive imbalance makes Vzz more positive, but uneven p orbitals, which aren't counted, often outweigh it.", "The gradient at Ir is less sure than the known error says.", "At La, Co and P, a coarser mesh of k-points may change the gradient by up to a quarter, or by 0.04 × 10²¹ V/m² where it is small.", "The gradients are those of the magnetic state, whose order, uneven filling of the orbitals or slight distortion can give a site a gradient or an asymmetry that the structure's symmetry forbids. Where it makes a site's atoms differ, the largest is given. Vzz runs from −1.28 to −1.20 at P. An NQR line leaves out the hyperfine field of that order, which would split it.", "The remaining notes are on the crystal's structure and ground state.", "The magnetic order is undecided, since the lowest states are too close to rank with confidence. Only some starts reach its moments, and DFT often gives such a metal moments that the real one lacks, so this one's may not be real."]}, "run_times": {"this_property": ["r²SCAN single point with electric field gradients (10 atoms, 2,880 k-points, spin-polarised): 12 min on 16 vCPUs (Intel Xeon).", "r²SCAN single point with electric field gradients on a coarser k-mesh as a check (10 atoms, 1,152 k-points, spin-polarised): 4.2 min on 16 vCPUs (Intel Xeon).", "r²SCAN single point (10 atoms, 588 k-points, spin-polarised): 62 s on 16 vCPUs (AMD EPYC).", "Together these used 4.5 vCPU-hours."]}}